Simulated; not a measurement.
{"formula": "Mg3HfZr2N6", "space_group": "C2/m", "property": "elastic stiffness", "method": {"name": "r²SCAN, from the stresses under strains of about 1% with the atoms relaxed, at 0 K", "program": "dft", "known_error": "In our tests of r²SCAN on semiconductors and insulators without moments, the bulk modulus was typically 6% from the measured one (167 crystals), and the shear modulus 4%, mostly too high (57)."}, "notes": ["The constants are the independent ones, in Voigt's notation, with x along a and y in the plane of a and b.", "The first three moduli are a polycrystal's, as Hill's means of Reuss's and Voigt's bounds, and they give the sound speeds and the Debye temperature. The hydrostatic bulk modulus is a single crystal's, in the limit of zero pressure. The minimum conductivity is Cahill's estimate of what vibrations alone would carry in the same solid fully disordered, at high temperature, and isn't the crystal's.", "An elastically stable crystal can still have unstable vibrations.", "The values leave out spin–orbit coupling.", "The remaining notes are on the crystal's structure and ground state.", "The gap in r²SCAN is typically 20 to 30% too narrow, by our tests."], "values": {"bulk_modulus_GPa": 192, "shear_modulus_GPa": 137, "young_modulus_GPa": 332, "poisson_ratio": 0.21, "elastically_stable": true, "elastic_constants_GPa": {"C11": 305, "C12": 117, "C13": 133, "C22": 456, "C23": 50.4, "C33": 385, "C44": 109, "C55": 168, "C66": 171, "C15": -5.0, "C25": 20.9, "C35": 44.4, "C46": 41.0}, "density_g_per_cm3": 6.3, "hydrostatic_bulk_modulus_GPa": 191, "bulk_modulus_bounds_GPa": [191, 194], "shear_modulus_bounds_GPa": [128, 146], "universal_anisotropy_index": 0.73, "bulk_over_shear_modulus": 1.4, "young_moduli_along_x_y_z_GPa": [234, 408, 314], "linear_compressibilities_along_x_y_z_per_TPa": [1.89, 1.54, 1.82], "longitudinal_sound_speed_km_per_s": 7.71, "transverse_sound_speed_km_per_s": 4.66, "mean_sound_speed_km_per_s": 5.15, "debye_temperature_K": 682, "minimum_lattice_thermal_conductivity_W_per_m_K": 1.9}, "structure": {"cell": {"a": 13.804, "b": 3.203, "c": 6.319, "beta": 102.13}, "sites": [["Mg", "2a", 0, 0, 0], ["Mg", "4i", 0.3338, 0, 0.6666], ["Hf", "2c", 0, 0, 0.5], ["Zr", "4i", 0.3335, 0, 0.1674], ["N", "4i", 0.1631, 0, 0.5884], ["N", "4i", 0.1691, 0, 0.0769], ["N", "4i", 0.4979, 0, 0.2587]], "relaxed_in": "r²SCAN", "starting_structure": "a calculated one from the Alexandria database"}, "ground_state": {"method": "r²SCAN", "program": "dft", "energy_above_hull_meV_per_atom": 13, "magnetic_order": "none"}, "run_times": {"this_property": ["r²SCAN relaxation in a fixed cell for the elastic constants, 8 runs (12 atoms, 162 k-points): from 10 s to 15 s (both of those: 4 steps) on 16 vCPUs (AMD EPYC), summing to 1.7 min."]}}